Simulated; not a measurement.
{"material": "amorphous SiO₂/largely crystalline HfO₂ with an oxide layer of 75% Lu and 25% Al", "family": "dipole layers between amorphous silica and largely crystalline hafnia", "design": {"dopant": "Al", "codopant": "Lu", "share": 75}, "added_cations_1e14_per_cm2": {"Al": 1.81, "Lu": 5.44}, "method": "Learned potentials made this structure. NEP89 quenched the two films, and PET-MAD relaxed them, and then, with every mass set to 25 u, melted the middle of the stack at 5000 K, held it at 3200 K for 4.5 ps, cooled it to 1400 K in 9 ps and then to 100 K, and relaxed it. r²SCAN at 500 eV (PAW, Γ point, dipole correction) then relaxed it for up to 12 steps, towards 0.12 eV/Å. Atoms tagged 0 stayed where the potentials put them, and those tagged 2 moved as one body. The undoped stacks' and crystalline oxides' values were calculated beforehand in the DFT code, with the same PAW files. A threshold shift is the vacuum step of a blank, which is the same stack with a layer of HfO₂, less this stack's.", "check_against_measurements": "This method missed its check: for six elements, differences between mean shifts were 0.32 V off, where 0.25 was allowed and predicting no change gives 0.44. That supports a large change's direction, and not its size. The other quantities are unchecked. Measured with Al alone, in other stacks: +40 mV for each 10¹⁴/cm² (Suarez-Segovia et al., IEEE Electron Device Letters), and +0.12 V for 0.56 nm of its oxide (Zheng et al., IEEE Transactions on Electron Devices, 2022). No measured shift was compared for Lu.", "limits": "There is no silicon channel, gate metal or fixed charge, and the layer was put at the interface by hand. The potentials have no explicit long-range electrostatics. PET-MAD's energies favour large dipoles more than r²SCAN's do, so it probably exaggerates differences between layers. The slab's free faces can set its gap. The melt's height is fixed by an assumed volume for each oxide, which the added thickness mostly repeats.", "note": "This is one small glass. Its step scatters from glass to glass by 0.6 to 1.2 V, depending on the layer, so only the mean of many is a prediction. A state's shares are as the DFT code divides it among the atoms, and another division would give other shares.", "zero_of_the_shifts": "The blank only adds HfO₂ to HfO₂, which should shift nothing, yet its vacuum step lies 0.26 ± 0.05 V from that of the stack with no layer, for an unknown cause. So the zero of these shifts is unsure by about that much, and those from the blank were mostly more negative than the measured ones. This layer's mean shift is negative from the blank and positive from the stack with no layer, so the calculation doesn't show which way it moves a threshold.", "threshold_shift_of_all_cells_V": {"mean": -0.116, "standard_error": 0.075, "cells": 128, "mean_from_the_stack_with_no_layer": 0.149}, "r2SCAN": {"vacuum_step_hafnia_less_silica_eV": -0.992, "slab_gap_eV": 3.988, "highest_filled_state_shares": {"Si": 0.03, "O": 0.93, "Hf": 0.0, "Lu": 0.03, "Al": 0.01}, "lowest_empty_state_shares": {"Si": 0.0, "O": 0.39, "Hf": 0.61, "Lu": 0.0, "Al": 0.0}, "threshold_shift_V": -0.609, "largest_force_left_eV_per_angstrom": 0.213, "dopants": {"Al": {"effective_coordination_number": 4.36, "oxygen_bond_angstrom": 1.816, "share_of_its_oxygens_on_Si": 0.5, "share_of_its_oxygens_on_Hf": 0.38}, "Lu": {"effective_coordination_number": 5.02, "oxygen_bond_angstrom": 2.209, "share_of_its_oxygens_on_Si": 0.48, "share_of_its_oxygens_on_Hf": 0.56}}, "Si_O_Si_bridges": 40, "oxygens_on_one_Si": 16, "O_O_bonds": 0}, "structure_from_the_learned_potentials": {"cell_angstrom": [10.5, 10.5, 29.0], "elements": "Si Si Si Si O Si O O O O O O O O Si O Si O O O O Si Si O Si O Si Si O Si O Si O O Si O O Si Si O Si O O O Si O Si O O O O O O O O Si O O O Si O O O O O O Si O O O Si O O O O Hf Hf Hf O O Hf O Hf O Hf O O Hf O O Hf Hf O O Hf Hf O O Hf Hf O O O O Hf O O Hf O Hf O O Hf O O O O O O O Hf O O O O Hf Hf O O O O O Hf Hf O O O O O O O O Hf Hf Lu Lu O O O O O Al O O Lu O O Lu Lu Lu O Al O O", "tags": "10110101010010101001100110010000001010010001110011011111001011010101111012222222211112211112212111111122111221212121221211121121221112221212222211111111111111111111", "positions_angstrom": [[5.4, 1.015, 11.263], [0.029, 0.477, 6.324], [0.826, 6.909, 14.205], [2.059, 2.09, 10.114], [0.359, 4.674, 5.684], [10.026, 3.571, 10.882], [9.82, 3.483, 7.706], [0.503, 2.338, 10.477], [0.684, 6.24, 7.894], [6.922, 0.644, 11.631], [0.181, 1.954, 5.672], [3.672, 9.9, 7.976], [0.27, 7.404, 10.18], [10.15, 7.222, 5.695], [4.551, 3.73, 9.639], [7.643, 7.976, 5.773], [10.373, 6.096, 9.3], [6.54, 6.491, 7.571], [8.519, 3.264, 5.404], [4.782, 10.35, 10.334], [2.604, 1.292, 11.38], [5.299, 6.483, 8.583], [2.772, 0.63, 7.374], [1.322, 5.403, 13.816], [8.215, 10.117, 11.538], [7.267, 3.893, 7.626], [9.726, 9.904, 8.844], [4.83, 0.645, 14.401], [4.418, 3.445, 8.075], [9.18, 8.419, 6.2], [9.658, 9.838, 5.524], [4.358, 3.107, 6.505], [4.987, 6.878, 5.493], [2.139, 1.494, 8.602], [6.485, 6.468, 16.81], [1.559, 10.446, 6.532], [4.237, 1.892, 15.264], [0.732, 6.16, 6.264], [6.57, 6.749, 5.983], [5.198, 7.978, 9.226], [3.713, 6.039, 6.155], [9.44, 8.628, 7.819], [3.912, 6.239, 7.759], [5.281, 2.551, 10.59], [4.097, 9.178, 9.397], [1.24, 9.297, 11.957], [8.556, 4.02, 8.581], [9.779, 0.637, 7.768], [4.803, 1.256, 12.814], [1.363, 10.115, 15.039], [2.232, 6.563, 5.762], [0.304, 4.867, 10.28], [5.256, 5.216, 9.702], [7.904, 8.707, 12.213], [8.618, 3.315, 10.045], [1.261, 8.688, 10.507], [7.074, 5.351, 5.333], [8.817, 5.601, 8.904], [9.839, 3.644, 12.47], [9.993, 3.36, 6.095], [10.271, 7.6, 13.266], [1.838, 2.553, 13.635], [3.708, 4.437, 5.807], [0.691, 9.819, 9.47], [3.584, 1.677, 6.416], [7.8, 0.264, 20.053], [7.146, 3.866, 6.001], [3.015, 3.546, 10.271], [2.809, 8.447, 10.034], [8.595, 10.039, 9.967], [2.626, 9.092, 15.192], [5.812, 2.971, 5.771], [1.721, 3.813, 16.259], [0.684, 6.66, 23.614], [7.687, 6.66, 23.607], [4.187, 0.041, 22.137], [5.936, 2.706, 23.237], [7.686, 0.043, 22.138], [5.936, 4.176, 21.845], [9.439, 6.705, 21.652], [9.436, 2.706, 23.244], [6.069, 9.74, 18.424], [3.345, 2.718, 16.839], [9.504, 5.449, 17.788], [0.317, 3.712, 14.223], [5.938, 6.704, 21.652], [9.437, 4.177, 21.853], [5.451, 4.408, 18.764], [4.508, 2.357, 18.57], [7.632, 5.328, 20.006], [8.152, 1.162, 14.201], [7.687, 5.291, 22.134], [7.682, 3.854, 23.664], [0.622, 5.47, 19.967], [0.687, 5.293, 22.14], [9.192, 6.432, 19.55], [0.214, 6.789, 15.719], [8.612, 9.497, 14.778], [8.34, 3.191, 17.071], [0.853, 4.4, 18.074], [0.325, 8.03, 19.49], [2.072, 3.188, 19.029], [2.433, 1.457, 21.655], [2.435, 9.429, 21.853], [9.514, 9.664, 19.532], [0.76, 0.228, 19.952], [2.207, 1.068, 17.465], [0.684, 0.044, 22.14], [5.938, 1.454, 21.654], [5.828, 8.1, 19.672], [2.433, 6.708, 21.656], [6.969, 2.813, 18.63], [4.186, 5.292, 22.136], [9.327, 4.318, 15.547], [4.188, 6.658, 23.61], [10.107, 2.706, 17.772], [9.435, 9.428, 21.848], [4.187, 3.851, 23.663], [4.187, 0.333, 20.067], [5.937, 9.426, 21.848], [6.012, 1.082, 19.43], [5.813, 6.583, 18.304], [6.975, 4.88, 16.704], [0.686, 1.411, 23.615], [9.463, 9.915, 17.614], [2.136, 7.103, 19.585], [2.436, 2.705, 23.24], [5.398, 6.656, 15.657], [7.685, 9.102, 23.665], [0.683, 9.103, 23.665], [4.234, 5.146, 20.044], [4.687, 4.572, 13.528], [2.455, 1.309, 19.494], [2.435, 7.956, 23.241], [4.187, 9.1, 23.664], [0.686, 3.854, 23.667], [3.074, 8.415, 16.577], [7.686, 1.411, 23.614], [2.159, 6.048, 17.92], [4.186, 1.409, 23.609], [2.436, 4.178, 21.851], [9.436, 1.457, 21.658], [5.937, 7.954, 23.237], [9.435, 7.955, 23.238], [6.541, 4.85, 14.333], [7.564, 9.636, 16.575], [7.831, 7.384, 16.823], [7.305, 2.896, 14.166], [8.172, 1.341, 16.356], [4.306, 4.508, 17.11], [8.061, 8.127, 19.619], [8.648, 8.057, 13.681], [2.301, 7.671, 14.355], [10.106, 1.709, 14.658], [0.952, 0.57, 12.977], [6.311, 0.21, 14.834], [3.894, 8.057, 19.705], [0.218, 0.792, 16.533], [3.254, 6.333, 16.062], [3.55, 3.135, 12.651], [9.252, 0.507, 12.458], [9.11, 6.115, 15.993], [3.845, 9.87, 14.414], [8.076, 6.5, 14.437]]}, "structure_after_r2SCAN": {"cell_angstrom": [10.5, 10.5, 29.0], "elements": "Si Si Si Si O Si O O O O O O O O Si O Si O O O O Si Si O Si O Si Si O Si O Si O O Si O O Si Si O Si O O O Si O Si O O O O O O O O Si O O O Si O O O O O O Si O O O Si O O O O Hf Hf Hf O O Hf O Hf O Hf O O Hf O O Hf Hf O O Hf Hf O O Hf Hf O O O O Hf O O Hf O Hf O O Hf O O O O O O O Hf O O O O Hf Hf O O O O O Hf Hf O O O O O O O O Hf Hf Lu Lu O O O O O Al O O Lu O O Lu Lu Lu O Al O O", "tags": "10110101010010101001100110010000001010010001110011011111001011010101111012222222211112211112212111111122111221212121221211121121221112221212222211111111111111111111", "positions_angstrom": [[5.351, 1.005, 11.228], [0.029, 0.477, 6.324], [0.62, 6.861, 13.962], [2.034, 2.082, 10.093], [0.359, 4.674, 5.684], [9.985, 3.549, 10.86], [9.82, 3.483, 7.706], [0.484, 2.322, 10.484], [0.684, 6.24, 7.894], [6.879, 0.652, 11.663], [0.181, 1.954, 5.672], [3.672, 9.9, 7.976], [0.272, 7.39, 10.145], [10.15, 7.222, 5.695], [4.531, 3.731, 9.633], [7.643, 7.976, 5.773], [10.371, 6.08, 9.293], [6.54, 6.491, 7.571], [8.519, 3.264, 5.404], [4.793, 10.314, 10.315], [2.592, 1.226, 11.304], [5.299, 6.483, 8.583], [2.772, 0.63, 7.374], [1.212, 5.336, 13.803], [8.12, 10.065, 11.392], [7.267, 3.893, 7.626], [9.726, 9.904, 8.844], [4.632, 0.548, 14.292], [4.418, 3.445, 8.075], [9.18, 8.419, 6.2], [9.658, 9.838, 5.524], [4.358, 3.107, 6.505], [4.987, 6.878, 5.493], [2.139, 1.494, 8.602], [6.236, 6.347, 16.584], [1.559, 10.446, 6.532], [4.045, 1.788, 15.149], [0.732, 6.16, 6.264], [6.57, 6.749, 5.983], [5.198, 7.973, 9.22], [3.713, 6.039, 6.155], [9.44, 8.628, 7.819], [3.912, 6.239, 7.759], [5.265, 2.523, 10.536], [4.088, 9.159, 9.382], [1.272, 9.198, 11.978], [8.556, 4.02, 8.581], [9.779, 0.637, 7.768], [4.728, 1.231, 12.748], [1.14, 10.007, 14.876], [2.232, 6.563, 5.762], [0.284, 4.839, 10.266], [5.249, 5.213, 9.704], [7.751, 8.618, 11.93], [8.585, 3.286, 10.02], [1.261, 8.649, 10.51], [7.074, 5.351, 5.333], [8.817, 5.601, 8.904], [9.703, 3.622, 12.42], [9.993, 3.36, 6.095], [10.071, 7.386, 12.903], [1.695, 2.458, 13.527], [3.708, 4.437, 5.807], [0.644, 9.834, 9.554], [3.584, 1.677, 6.416], [7.517, 0.098, 19.758], [7.146, 3.866, 6.001], [2.986, 3.535, 10.249], [2.793, 8.428, 9.99], [8.48, 10.101, 9.827], [2.413, 8.992, 14.987], [5.812, 2.971, 5.771], [1.478, 3.672, 16.021], [0.404, 6.508, 23.31], [7.408, 6.508, 23.303], [3.907, -0.111, 21.833], [5.656, 2.554, 22.933], [7.407, -0.109, 21.834], [5.656, 4.024, 21.54], [9.159, 6.553, 21.348], [9.156, 2.554, 22.94], [5.8, 9.611, 18.093], [3.089, 2.624, 16.695], [9.337, 5.499, 17.496], [0.204, 3.625, 14.186], [5.658, 6.552, 21.348], [9.157, 4.025, 21.549], [5.253, 4.288, 18.532], [4.211, 2.277, 18.439], [7.335, 5.144, 19.671], [7.995, 0.956, 14.036], [7.407, 5.139, 21.83], [7.403, 3.702, 23.36], [0.341, 5.292, 19.68], [0.407, 5.141, 21.836], [8.902, 6.298, 19.265], [-0.086, 6.926, 15.426], [8.375, 9.374, 14.475], [7.972, 2.971, 16.553], [0.522, 4.256, 17.799], [0.066, 7.866, 19.253], [1.771, 3.018, 18.708], [2.153, 1.305, 21.351], [2.156, 9.277, 21.549], [9.255, 9.488, 19.265], [0.48, 0.092, 19.65], [1.992, 0.904, 17.225], [0.405, -0.108, 21.836], [5.658, 1.302, 21.35], [5.526, 8.003, 19.386], [2.153, 6.556, 21.352], [6.671, 2.593, 18.175], [3.907, 5.14, 21.832], [9.145, 4.331, 15.318], [3.908, 6.506, 23.306], [9.773, 2.626, 17.373], [9.156, 9.276, 21.544], [3.907, 3.699, 23.359], [3.935, 0.14, 19.76], [5.657, 9.274, 21.544], [5.753, 0.934, 19.11], [5.542, 6.483, 18.047], [6.739, 4.777, 16.488], [0.406, 1.259, 23.311], [9.257, 9.656, 17.357], [1.868, 6.917, 19.272], [2.156, 2.553, 22.936], [5.199, 6.517, 15.384], [7.405, 8.95, 23.361], [0.403, 8.951, 23.361], [3.96, 5.029, 19.74], [4.552, 4.519, 13.365], [2.207, 1.153, 19.227], [2.155, 7.804, 22.937], [3.907, 8.948, 23.36], [0.407, 3.702, 23.363], [2.89, 8.269, 16.332], [7.407, 1.259, 23.31], [1.862, 5.891, 17.592], [3.906, 1.257, 23.305], [2.157, 4.026, 21.547], [9.156, 1.305, 21.354], [5.657, 7.802, 22.933], [9.156, 7.803, 22.934], [6.392, 4.802, 14.164], [7.318, 9.449, 16.346], [7.582, 7.252, 16.573], [7.168, 2.774, 14.484], [8.051, 1.0, 16.138], [4.092, 4.386, 16.866], [7.768, 7.976, 19.344], [8.48, 7.927, 13.385], [2.089, 7.621, 14.094], [9.904, 1.629, 14.495], [0.851, 0.513, 12.874], [6.095, 0.062, 14.704], [3.603, 7.898, 19.423], [-0.039, 0.644, 16.377], [3.039, 6.174, 15.764], [3.407, 3.047, 12.596], [9.2, 0.365, 12.319], [8.91, 6.098, 15.757], [3.603, 9.82, 14.204], [7.865, 6.432, 14.171]]}, "run_times": ["melt and quench of 2 cells with the learned potential PET-MAD, 64 runs (164 atoms): 2,341 to 5,345 s each on 4 vCPUs (AMD EPYC, Intel Xeon).", "r²SCAN relaxation, 128 runs (164 atoms): 129 to 1,800 s each on 16 vCPUs (AMD EPYC, Intel Xeon).", "HSE06 single point, 4 runs (164 atoms): 453 to 1,175 s each on 16 vCPUs (AMD EPYC, Intel Xeon)."]}